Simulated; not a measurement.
{"formula": "TlScGeI6", "space_group": "P312", "property": "band gap", "method": {"name": "HSE06, without phonons or spin–orbit coupling, but for the values that name the coupling", "program": "dft", "known_error": "In our tests on ten halides of Tl or Pb, HSE06 without spin–orbit coupling missed the measured gap by 0.3 eV on average, either way."}, "notes": ["HSE06's band edges were sought on its k-mesh, at points where the ground state's bands lie at or near their edges, and where its own levels pointed to a narrower gap. So a place that symmetry doesn't fix is usually taken from those bands, and is only rough.", "The change that spin–orbit coupling makes to the gap is from HSE06 made self-consistent with it.", "In our tests on five halides of Tl or Pb, HSE06's gap with the coupling was 0.4 to 1.0 eV narrower than the measured one.", "Coordinates of k are in the reciprocal axes of the conventional cell."], "values": {"band_gap_eV": 2.85, "gap_type": "indirect", "valence_top_at": "Γ", "conduction_bottom_at": "near k = (0.4, −0.2, 0.4)", "least_direct_gap_eV": 3.01, "least_direct_gap_at": "near k = (0, 0, 0.1)", "band_gap_with_spin_orbit_eV": 2.65, "least_direct_gap_with_spin_orbit_eV": 2.81}, "structure": {"cell": {"a": 7.559, "c": 7.305}, "sites": [["Tl", "1a", 0, 0, 0], ["Sc", "1d", "1/3", "2/3", 0.5], ["Ge", "1f", "2/3", "1/3", 0.5], ["I", "6l", 0.0088, 0.3728, 0.7308]], "relaxed_in": "r²SCAN+rVV10", "starting_structure": "a calculated one from the Alexandria database"}, "ground_state": {"method": "r²SCAN+rVV10", "program": "dft", "energy_above_hull_meV_per_atom": 35, "band_gap_eV": 2.22, "band_gap_with_spin_orbit_eV": 2.06, "magnetic_order": "none"}, "run_times": {"this_property": ["HSE06 single point with band energies, 2 runs (9 atoms, bands at 4 k-points): 32 s (12 k-points) and 45 s (36 k-points) on 16 vCPUs (Intel Xeon).", "HSE06+SOC single point with band energies (9 atoms, 12 k-points, bands at 4 k-points): 14 min on 16 vCPUs (Intel Xeon).", "Together these used 4.1 vCPU-hours."]}}